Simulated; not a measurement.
{"formula": "U6Ni", "space_group": "I4/mcm", "property": "plasma frequency and Fermi velocity", "method": {"name": "r²SCAN", "program": "The DFT code and BoltzTraP2 26.3.1", "known_error": "In our tests on 28 metals, its plasma frequencies missed the measured ones by 13% in the median and were mostly too high, most of all in the magnets Fe and FeSn, at 1.7 and 2.6 times the measured."}, "notes": ["BoltzTraP2 interpolated the bands from 1380 irreducible k-points. The sums over the Fermi surface are at 300 K, without spin–orbit coupling. The plasma frequency is Drude's, unscreened. All electrons are taken to have one mean free path λ, which isn't calculated. Correlations that make electrons heavier are left out.", "In reality an actinide's 5f bands are much changed by spin–orbit coupling and by correlation, which are left out, so these figures are only a rough guide wherever those bands reach the Fermi level.", "These are the figures of the magnetic order that is given, and can change much with that order.", "The remaining notes are on the crystal's structure and ground state.", "A partly filled 5f shell has several states in r²SCAN, and a calculation can end in one that is up to 0.1 eV per atom above the lowest, with another gap and another ranking of the magnetic orders. In our tests, r²SCAN's volumes for metals with moments on uranium ran from 4% too small to 7% too large.", "DFT can miss strong correlation in the 5f bands of uranium, so the real states at the Fermi level may be quite different.", "r²SCAN can give a metal moments that are too large, or that the real one lacks, and can choose the wrong order."], "caution": "The crystal's structure or ground state is in some doubt; see the notes after the results.", "structure": {"cell": {"a": 10.29, "c": 5.069}, "sites": [["U", "8h", 0.0943, 0.5943, 0], ["U", "16k", 0.1096, 0.2163, 0], ["Ni", "4a", 0, 0, 0.25]], "relaxed_in": "r²SCAN", "starting_structure": "a measured one from the Crystallography Open Database"}, "values": {"plasma_frequency_eV": 2.47, "rms_fermi_velocity_1e5_m_per_s": 1.6, "resistivity_times_mean_free_path_1e-16_ohm_m2": 14.8, "lowest_plasma_frequency_eV": 2.06, "highest_plasma_frequency_eV": 3.13, "resistivity_times_mean_free_path_along_best_axis_1e-16_ohm_m2": 10.4, "resistivity_times_mean_free_path_along_worst_axis_1e-16_ohm_m2": 18.6, "spin_polarisation_of_current_percent": -1}, "ground_state": {"method": "r²SCAN", "program": "dft", "energy_above_hull_meV_per_atom": 69, "magnetic_order": "ferromagnetic", "kind_of_order_is_decided_in_this_method": false}, "notes_on_the_results": {"notes": ["The plasma frequency is 2.06 eV in the ab plane and 3.13 along c, with a root mean square of 2.47.", "The resistivity times λ is 18.6 × 10⁻¹⁶ Ω m² in the ab plane and 10.4 along c, with a harmonic mean of 14.8.", "The mean plasma frequency is 1.74 eV for the majority spin and 1.75 eV for the minority spin, which add in squares. In these sums the two spins have 0.99 and 0.75 states per eV and atom, with root-mean-square velocities of 1.49 and 1.74 × 10⁵ m/s. With one relaxation time, the current's spin polarisation is 1%, in favour of the minority spin.", "The remaining notes are on the crystal's structure and ground state.", "The ground state's moments on uranium are the spins alone, without the orbital moments that spin–orbit coupling brings. The real moments on uranium, and their order, may be quite different, and in many such metals they vanish.", "The magnetic order is undecided, since the lowest states are too close to rank with confidence."]}, "run_times": {"this_property": ["r²SCAN single point with band energies, 13 runs (14 atoms, 768 k-points, spin-polarised): from 64 s (bands at 42 k-points) to 2.8 min (bands at 320 k-points) on 16 vCPUs (AMD EPYC), summing to 25 min.", "BoltzTraP2, band interpolation and Boltzmann transport, 5 runs (14 atoms): from 7 s (38 bands, 42 irreducible k-points) to 26 s (40 bands, 1,380 irreducible k-points) on 4 vCPUs (AMD EPYC), summing to 62 s.", "Together these used 6.6 vCPU-hours."]}}